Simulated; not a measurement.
{"material": "amorphous SiO₂/largely crystalline HfO₂ with an oxide layer of 50% Gd and 50% Sm, at 3.6×10¹⁴ cations/cm²", "family": "thinner and thicker dipole layers between amorphous silica and largely crystalline hafnia", "design": {"dopant": "Sm", "codopant": "Gd", "share": 50, "cations": 4}, "added_cations_1e14_per_cm2": {"Gd": 1.81, "Sm": 1.81}, "method": "Learned potentials made this structure. NEP89 quenched the two films, and PET-MAD relaxed them, and then, with every mass set to 25 u, melted the middle of the stack at 5000 K, held it at 3200 K for 4.5 ps, cooled it to 1400 K in 9 ps and then to 100 K, and relaxed it. r²SCAN in VASP at 420 eV (PAW, Γ point, dipole correction) then relaxed it for up to 12 steps, towards 0.12 eV/Å. Atoms tagged 0 stayed where the potentials put them, and those tagged 2 moved as one body. A threshold shift is the vacuum step of a blank, which is the same stack with a layer of HfO₂, less this stack's. The learned potential is poor for open 4f shells, so it melted Y in place of Gd, and only the DFT relaxation tells the two apart. There Gd is trivalent, with its 4f electrons held in the core, so their levels are left out of the gap. The learned potential is poor for open 4f shells, so it melted Y in place of Sm, and only the DFT relaxation tells the two apart. There Sm is trivalent, with its 4f electrons held in the core, so their levels are left out of the gap. Our DFT code has no PAW file of Eu, Gd or Yb with 4f in the core, so VASP calculated these cells. The undoped ones are our DFT code's. The blank's layer has as many cations as this one. What HSE06 adds to the blank is taken from a blank with eight. No cell was tested for whether bonds still join the silica to the hafnia.", "check_against_measurements": "At this dose the method failed its check. With La, Al and Y, mean shifts from the blank were 0.165 V off, where predicting no shift gives 0.166, though the three came out in the measured order. From the stack with no layer, which wasn't the check's zero, they were 0.05 V off. The measured values were interpolated or scaled from other doses, and the other elements and quantities are unchecked at this one. Measured with Gd alone, in other stacks: about −0.35 V from a cap of unknown dose, though +0.11 V without the gate's silicon overlayer (Caraveo-Frescas et al., Applied Physics Letters, 2012). No measured shift was compared for Sm.", "limits": "There is no silicon channel, gate metal or fixed charge, and the layer was put at the interface by hand. The potentials have no explicit long-range electrostatics. PET-MAD's energies favour large dipoles more than r²SCAN's do, so it probably exaggerates differences between layers. The slab's free faces can set its gap. The melt's height is fixed by an assumed volume for each oxide, which the added thickness mostly repeats.", "note": "This is one small glass. Its step scatters from glass to glass by 0.6 to 1.2 V, depending on the layer, so only the mean of many is a prediction. A state's shares are of its weight inside VASP's PAW spheres, and another division would give other shares.", "caution": "Some of these results are doubtful; see the notes after them.", "zero_of_the_shifts": "The blank only adds HfO₂ to HfO₂, which should shift nothing, yet its vacuum step lies 0.21 ± 0.05 V from that of the stack with no layer, for an unknown cause. So the zero of these shifts is unsure by about that much, and those from the blank were mostly more negative than the measured ones.", "threshold_shift_of_all_cells_V": {"mean": -0.301, "standard_error": 0.076, "cells": 128, "mean_from_the_stack_with_no_layer": -0.088}, "r2SCAN": {"vacuum_step_hafnia_less_silica_eV": -0.676, "slab_gap_eV": 4.519, "highest_filled_state_shares": {"O": 0.95, "Si": 0.0, "Hf": 0.05, "Sm": 0.0, "Gd": 0.0}, "lowest_empty_state_shares": {"O": 0.17, "Si": 0.0, "Hf": 0.78, "Sm": 0.04, "Gd": 0.01}, "threshold_shift_V": -1.21, "largest_force_left_eV_per_angstrom": 0.125, "dopants": {"Gd": {"effective_coordination_number": 5.0, "oxygen_bond_angstrom": 2.264, "share_of_its_oxygens_on_Si": 0.89, "share_of_its_oxygens_on_Hf": 0.33}, "Sm": {"effective_coordination_number": 5.5, "oxygen_bond_angstrom": 2.365, "share_of_its_oxygens_on_Si": 0.58, "share_of_its_oxygens_on_Hf": 0.58}}, "Si_O_Si_bridges": 41, "oxygens_on_one_Si": 14, "O_O_bonds": 0}, "structure_from_the_learned_potentials": {"cell_angstrom": [10.5, 10.5, 28.0], "elements": "O O Si O Si Si Si O O O O Si O O O O O O O Si O Si O Si O Si Si O O Si O Si O O O O O Si O O Si O Si Si O O Si O O O O Si Si O O O Si O Si O O O O O O O O Si O Si Si O Hf O O Hf O Hf O O Hf O Hf O O O O O Hf Hf O O Hf O O O O Hf O O Hf O O O O O O O Hf Hf O O O O Hf O Hf O Hf Hf O O Hf Hf Hf O O Hf O O Hf O Hf O O O O Hf O Hf O O O O O Sm Gd O Gd Sm O O O O", "tags": "0111000110110110100101010110110110111100010001011111101100011000100111012211111112222121122112112121121111221221212222211222112122222111221121211111111111", "positions_angstrom": [[1.367, 3.552, 9.039], [1.385, 5.239, 12.426], [6.95, 4.764, 9.515], [4.0, 5.026, 12.198], [2.68, 0.043, 7.244], [1.785, 3.06, 7.542], [7.221, 2.867, 5.927], [7.16, 8.407, 14.158], [9.267, 0.614, 10.006], [1.906, 1.447, 7.475], [8.011, 9.142, 11.373], [4.004, 8.783, 12.363], [5.672, 4.278, 8.631], [10.22, 1.282, 13.587], [4.192, 7.476, 13.249], [3.459, 10.0, 8.59], [2.753, 3.876, 14.247], [0.466, 3.497, 6.617], [2.461, 7.602, 8.569], [3.828, 3.656, 15.478], [6.526, 1.433, 5.526], [1.122, 9.148, 12.736], [8.234, 2.994, 7.28], [7.861, 10.371, 10.382], [9.153, 5.465, 6.55], [5.589, 4.913, 12.184], [7.196, 2.579, 11.478], [6.089, 9.77, 6.76], [6.935, 1.083, 10.976], [6.169, 9.838, 14.081], [8.081, 5.749, 8.868], [0.254, 0.054, 10.24], [10.434, 2.903, 11.353], [5.876, 3.805, 6.14], [3.26, 3.847, 17.045], [0.362, 10.138, 11.764], [6.275, 5.615, 10.798], [1.301, 2.738, 10.481], [10.291, 7.312, 7.863], [7.688, 7.738, 7.338], [4.943, 3.433, 7.451], [9.064, 10.436, 15.595], [8.811, 6.591, 7.67], [9.366, 3.856, 6.397], [3.839, 0.305, 6.096], [3.88, 8.479, 10.744], [5.399, 0.698, 6.492], [2.472, 3.078, 11.559], [9.308, 6.148, 11.973], [6.34, 5.749, 13.324], [2.663, 9.571, 12.861], [0.225, 6.329, 12.678], [9.866, 2.665, 12.852], [5.242, 8.067, 8.55], [7.652, 3.494, 10.214], [3.889, 6.947, 16.942], [3.756, 8.474, 9.121], [8.5, 3.417, 5.008], [6.584, 8.789, 7.927], [5.33, 9.695, 12.662], [0.971, 7.67, 12.178], [1.533, 9.385, 6.947], [3.312, 3.668, 7.24], [7.314, 9.8, 8.976], [5.892, 3.305, 12.151], [0.505, 9.265, 9.34], [5.182, 1.82, 7.683], [10.449, 0.297, 14.82], [8.249, 2.728, 12.717], [2.646, 4.283, 12.65], [1.046, 8.33, 8.126], [1.376, 1.192, 10.028], [8.424, 9.499, 21.458], [4.926, 0.434, 22.985], [8.455, 6.65, 19.082], [1.318, 10.414, 17.603], [1.362, 9.2, 19.328], [4.914, 5.323, 17.67], [8.422, 9.226, 19.344], [5.102, 9.259, 19.138], [10.196, 2.709, 18.887], [10.172, 5.366, 21.176], [1.42, 4.247, 21.462], [3.174, 0.111, 21.173], [3.173, 5.358, 21.167], [1.735, 1.443, 18.789], [10.174, 0.116, 21.165], [6.557, 3.836, 17.42], [10.108, 4.842, 15.483], [6.674, 6.834, 22.558], [1.422, 0.433, 22.986], [10.382, 3.737, 13.91], [5.151, 10.28, 17.307], [1.42, 2.875, 22.936], [4.898, 4.9, 15.5], [10.134, 1.152, 17.633], [4.919, 2.876, 22.94], [8.227, 5.143, 17.674], [3.172, 2.832, 20.98], [8.222, 4.527, 15.532], [6.526, 2.458, 18.87], [8.421, 5.686, 22.992], [9.602, 6.494, 16.802], [4.93, 6.692, 19.208], [10.186, 9.011, 17.34], [3.19, 9.587, 17.42], [10.173, 8.089, 20.979], [6.673, 8.088, 20.975], [6.732, 7.819, 18.883], [10.174, 6.836, 22.564], [4.923, 5.685, 22.981], [6.618, 6.421, 17.216], [10.174, 2.84, 20.978], [10.063, 3.949, 17.306], [3.174, 6.831, 22.555], [3.173, 8.084, 20.971], [10.175, 1.583, 22.56], [6.675, 0.115, 21.168], [6.674, 1.581, 22.563], [3.086, 2.852, 18.885], [8.429, 3.962, 19.328], [8.425, 0.433, 22.986], [1.423, 9.498, 21.457], [3.174, 1.581, 22.564], [10.31, 7.656, 18.865], [4.857, 3.982, 19.328], [8.423, 8.128, 22.931], [3.219, 7.877, 18.709], [4.923, 8.126, 22.929], [8.425, 2.875, 22.934], [4.923, 4.243, 21.461], [6.674, 5.362, 21.17], [8.424, 4.25, 21.464], [4.714, 1.48, 18.522], [6.85, 0.757, 14.184], [1.546, 6.768, 18.654], [1.426, 8.126, 22.93], [4.925, 9.497, 21.457], [6.808, 1.177, 17.094], [8.469, 0.03, 17.743], [1.426, 5.685, 22.987], [1.265, 0.559, 15.68], [6.668, 2.836, 20.982], [1.397, 3.898, 19.383], [8.268, 1.474, 19.173], [9.157, 8.167, 15.42], [5.239, 7.079, 15.018], [10.385, 6.531, 14.294], [7.514, 7.245, 12.081], [6.76, 2.617, 15.217], [0.258, 9.276, 14.142], [5.157, 9.508, 15.352], [4.648, 2.296, 15.367], [6.934, 9.091, 17.275]]}, "structure_after_r2SCAN": {"cell_angstrom": [10.5, 10.5, 28.0], "elements": "O O Si O Si Si Si O O O O Si O O O O O O O Si O Si O Si O Si Si O O Si O Si O O O O O Si O O Si O Si Si O O Si O O O O Si Si O O O Si O Si O O O O O O O O Si O Si Si O Hf O O Hf O Hf O O Hf O Hf O O O O O Hf Hf O O Hf O O O O Hf O O Hf O O O O O O O Hf Hf O O O O Hf O Hf O Hf Hf O O Hf Hf Hf O O Hf O O Hf O Hf O O O O Hf O Hf O O O O O Sm Gd O Gd Sm O O O O", "tags": "0111000110110110100101010110110110111100010001011111101100011000100111012211111112222121122112112121121111221221212222211222112122222111221121211111111111", "positions_angstrom": [[1.367, 3.552, 9.039], [1.388, 5.254, 12.274], [6.949, 4.775, 9.503], [3.983, 5.058, 12.037], [2.68, 0.043, 7.244], [1.785, 3.06, 7.542], [7.221, 2.867, 5.927], [7.188, 8.406, 14.097], [9.268, 0.68, 9.887], [1.906, 1.447, 7.475], [8.086, 9.278, 11.375], [3.904, 8.738, 12.346], [5.672, 4.278, 8.631], [10.253, 1.31, 13.584], [3.834, 7.484, 13.327], [3.459, 10.0, 8.59], [2.8, 3.974, 14.176], [0.466, 3.497, 6.617], [2.461, 7.602, 8.569], [3.884, 3.643, 15.383], [6.526, 1.433, 5.526], [1.124, 9.222, 12.659], [8.234, 2.994, 7.28], [7.875, 10.454, 10.34], [9.153, 5.465, 6.55], [5.565, 4.978, 12.121], [7.215, 2.624, 11.482], [6.089, 9.77, 6.76], [6.928, 1.151, 10.932], [6.199, 9.8, 14.003], [8.081, 5.749, 8.868], [0.23, 0.081, 10.193], [10.439, 2.886, 11.318], [5.876, 3.805, 6.14], [3.347, 3.799, 16.957], [0.263, 10.164, 11.722], [6.268, 5.646, 10.744], [1.318, 2.725, 10.469], [10.291, 7.312, 7.863], [7.688, 7.738, 7.338], [4.943, 3.433, 7.451], [9.099, 10.448, 15.568], [8.811, 6.591, 7.67], [9.366, 3.856, 6.397], [3.839, 0.305, 6.096], [3.863, 8.404, 10.732], [5.399, 0.698, 6.492], [2.487, 3.055, 11.546], [9.338, 6.302, 12.061], [6.23, 5.898, 13.242], [2.652, 9.735, 12.694], [0.316, 6.393, 12.668], [9.908, 2.68, 12.833], [5.242, 8.067, 8.55], [7.673, 3.534, 10.218], [3.922, 6.83, 16.885], [3.756, 8.474, 9.121], [8.5, 3.417, 5.008], [6.584, 8.789, 7.927], [5.35, 9.469, 12.611], [1.065, 7.722, 12.13], [1.533, 9.385, 6.947], [3.312, 3.668, 7.24], [7.314, 9.8, 8.976], [5.938, 3.382, 12.179], [0.505, 9.265, 9.34], [5.182, 1.82, 7.683], [10.486, 0.295, 14.794], [8.283, 2.749, 12.71], [2.653, 4.32, 12.568], [1.046, 8.33, 8.126], [1.391, 1.182, 10.009], [8.504, 9.396, 21.35], [5.006, 0.331, 22.877], [8.525, 6.58, 19.007], [1.412, 10.312, 17.532], [1.446, 9.108, 19.233], [5.027, 5.258, 17.591], [8.491, 9.141, 19.252], [5.179, 9.176, 19.064], [10.267, 2.631, 18.804], [10.251, 5.264, 21.068], [1.499, 4.144, 21.354], [3.254, 0.008, 21.065], [3.252, 5.255, 21.059], [1.906, 1.346, 18.642], [10.254, 0.013, 21.057], [6.682, 3.777, 17.318], [10.28, 4.83, 15.461], [6.753, 6.731, 22.45], [1.501, 0.33, 22.878], [10.457, 3.769, 13.847], [5.217, 10.215, 17.259], [1.499, 2.772, 22.828], [5.014, 4.837, 15.425], [10.233, 0.999, 17.692], [4.998, 2.773, 22.832], [8.333, 5.092, 17.601], [3.251, 2.729, 20.872], [8.375, 4.686, 15.443], [6.601, 2.396, 18.76], [8.5, 5.583, 22.884], [9.812, 6.401, 16.85], [5.014, 6.61, 19.115], [10.26, 8.939, 17.263], [3.278, 9.479, 17.34], [10.252, 7.986, 20.871], [6.752, 7.985, 20.867], [6.814, 7.746, 18.798], [10.253, 6.734, 22.456], [5.002, 5.582, 22.873], [6.714, 6.356, 17.16], [10.254, 2.737, 20.87], [10.091, 3.779, 17.174], [3.253, 6.728, 22.446], [3.252, 7.981, 20.863], [10.254, 1.48, 22.452], [6.754, 0.012, 21.06], [6.753, 1.478, 22.455], [3.173, 2.784, 18.791], [8.531, 3.885, 19.232], [8.504, 0.33, 22.878], [1.502, 9.395, 21.349], [3.253, 1.478, 22.456], [10.394, 7.566, 18.77], [4.952, 3.902, 19.219], [8.502, 8.025, 22.823], [3.291, 7.787, 18.639], [5.002, 8.023, 22.821], [8.504, 2.772, 22.825], [5.002, 4.14, 21.353], [6.753, 5.26, 21.062], [8.503, 4.147, 21.355], [4.789, 1.417, 18.419], [6.866, 0.723, 13.991], [1.634, 6.681, 18.622], [1.505, 8.024, 22.822], [5.004, 9.394, 21.349], [6.86, 1.105, 17.016], [8.524, -0.031, 17.683], [1.505, 5.582, 22.879], [1.306, 0.54, 15.653], [6.748, 2.733, 20.874], [1.465, 3.793, 19.275], [8.31, 1.407, 19.082], [9.175, 8.075, 15.382], [5.157, 7.094, 14.953], [10.625, 6.517, 14.305], [7.503, 7.36, 11.999], [6.831, 2.638, 15.082], [0.294, 9.299, 14.081], [5.198, 9.524, 15.289], [4.661, 2.266, 15.203], [6.999, 9.017, 17.191]]}, "notes_on_the_results": {"known_limit": "Where our DFT code holds a lanthanide's 4f shell in the core, it uses pslibrary's PAW files with an added f projector. That projector was set by agreement with VASP, so a repeat in VASP isn't wholly independent. "}, "run_times": ["melt and quench of 2 cells with the learned potential PET-MAD, 64 runs (154 atoms): 2,703 to 4,880 s each on 4 vCPUs (AMD EPYC).", "r²SCAN relaxation in VASP, 128 runs (154 atoms): 825 to 3,685 s each on 16 vCPUs (AMD EPYC, Intel Xeon).", "HSE06 single point in VASP, 4 runs (154 atoms): 1,452 to 1,565 s each on 16 vCPUs (AMD EPYC)."]}